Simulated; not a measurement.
{"formula": "Ta2Co", "space_group": "I4/mcm", "property": "core-level shift in X-ray photoemission", "of": {"line": "Ta 4f", "reference": "tantalum, in space group 229"}, "method": {"name": "r²SCAN without spin–orbit coupling, with a core electron lifted to the Fermi level on one atom in a supercell of 24 atoms, and the valence electrons relaxed (ΔSCF). Our own script subtracts the reference crystal's result", "program": "VASP 6.6.1", "known_error": "In our tests on 43 lines of metals it missed the measured shifts by 0.3 eV on average, and Pd's and Pt's in intermetallics were about 0.6 too high."}, "notes": ["A positive shift is a higher binding energy than the reference's. The initial-state part is from the level's depth in the ground state, and the screening part is positive where the hole is screened less well than in the reference. Satellites, vibrations and surfaces are left out.", "The level's depth is from the crystal's own cell, and the screening part from two runs of the supercell with the same settings, with the hole and without. There the hole's atom is a species of its own, and the others may have softer PAW files.", "The reference was calculated at its measured structure."], "structure": {"cell": {"a": 6.079, "c": 4.966}, "sites": [["Ta", "8h", 0.1614, 0.6614, 0], ["Co", "4a", 0, 0, 0.25]], "relaxed_in": "r²SCAN", "starting_structure": "a measured one from the Crystallography Open Database"}, "values": {"binding_energy_from_the_fermi_level_eV": 22.18, "binding_energy_shift_eV": 0.58, "initial_state_part_eV": 0.51, "screening_part_eV": 0.07, "counted_from": "the Fermi level", "reference_counted_from": "the Fermi level"}, "ground_state": {"method": "r²SCAN", "program": "our DFT code", "energy_above_hull_meV_per_atom": 0, "magnetic_order": "none"}, "run_times": {"this_property": ["VASP, r²SCAN ground state with its core levels, 2 runs: 19 s (1 atom, 23×23×23 k-mesh) and 1.9 min (6 atoms, 10×10×10 k-mesh) on 16 vCPUs (AMD EPYC).", "VASP, r²SCAN ΔSCF core-level binding energy from a ground state and a core-hole run, 2 runs (4×4×4 k-mesh): 5.0 min (27 atoms) and 5.7 min (24 atoms) on 16 vCPUs (Intel Xeon).", "Together these used 3.4 vCPU-hours.", "Its runs, timed or not, include those on its reference."]}}